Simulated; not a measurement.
{"formula": "YIrAl", "space_group": "Pbcm", "property": "electric field gradients and quadrupole couplings", "method": {"name": "r²SCAN", "program": "dft", "known_error": "These runs use's own PAW data, which differ from the ground state's."}, "notes": ["The gradients are for atoms at rest. Vzz is the tensor's principal value of largest size. A coupling is the size of eQVzz/h, for the isotope's tabulated quadrupole moment Q (Stone, IAEA, INDC(NDS)-0833, 2021).", "Spin–orbit coupling is left out, which can move the gradients at and beside Ir. In our tests it moved some heavy elements' by next to nothing, and Bi's in Bi₂Se₃ by over half."], "caution": "Some of these results are doubtful; see the notes after them.", "structure": {"cell": {"a": 5.581, "b": 7.599, "c": 5.542}, "sites": [["Y", "4d", 0.1451, 0.0983, 0.25], ["Ir", "4d", 0.3411, 0.4741, 0.25], ["Al", "4c", 0.6, 0.25, 0]], "relaxed_in": "r²SCAN", "starting_structure": "a calculated one from the Open Quantum Materials Database"}, "values": {"sites": {"Y": {"Vzz_1e21_V_per_m2": 7.58, "asymmetry": 0.46}, "Ir": {"Vzz_1e21_V_per_m2": 19.5, "asymmetry": 0.54, "Vzz_axis": "at 75° to its shortest bond (to Al)", "isotope": "191Ir", "quadrupole_coupling_size_MHz": 385, "highest_NQR_line_MHz": 201}, "Al": {"Vzz_1e21_V_per_m2": -2.5, "asymmetry": 0.23, "isotope": "27Al", "quadrupole_coupling_size_MHz": 8.87, "highest_NQR_line_MHz": 2.63}}}, "ground_state": {"method": "r²SCAN", "program": "dft", "energy_above_hull_meV_per_atom": 25, "magnetic_order": "none"}, "notes_on_the_results": {"notes": ["By Löwdin's projections in the DFT code, Ir's d orbitals hold 8.21 electrons, and dxy + dx²−y² − (dxz + dyz)/2 − dz² is −0.10, with z along the axis of Vzz. These counts move charge from anions to cations, so they compare only between sites with like neighbours, and to about 0.03 electron. A positive imbalance makes Vzz more positive, but uneven p orbitals, which aren't counted, often outweigh it.", "The gradient at Ir is less sure than the known error says.", "At Y and Al, a coarser mesh of k-points may change the gradient by up to a quarter, or by 0.04 × 10²¹ V/m² where it is small.", "The remaining notes are on the crystal's structure and ground state.", "The crystal lies 25 meV per atom above another structure of this formula, one built by analogy with a form of CeIrAl, in space group Pnma."]}, "run_times": {"this_property": ["r²SCAN single point with electric field gradients (12 atoms, 768 k-points): 41 s on 4 vCPUs (Intel Xeon).", "r²SCAN single point with electric field gradients on a coarser k-mesh as a check (12 atoms, 392 k-points): 28 s on 4 vCPUs (Intel Xeon).", "r²SCAN single point (12 atoms, 392 k-points): 12 s on 16 vCPUs (AMD EPYC).", "Together these used 7.8 vCPU-minutes."]}}